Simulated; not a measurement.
{"material": "amorphous Si₁O₁.₄₅N₀.₃₆ on Si₃Ge", "family": "amorphous insulators on silicon, germanium and other cubic channels", "design": {"channel": "Si3Ge", "host": "Si", "guest": "Si", "share": 0.2, "nitrogen": 0.2}, "what": "one periodic stack of amorphous Si₁O₁.₄₅N₀.₃₆ and Si₃Ge(001), with two interfaces", "formula": "Ge24N20O82Si112", "method": "A stack is periodic, with two abrupt interfaces on Si₃Ge(001), and has no native oxide, interlayer, hydrogen or fixed charge. The insulator has just enough extra anions to take the electrons of the faces' cut bonds. The channel is an unstrained, ordered cell of eight atoms, and not a random alloy. The insulator was melted and quenched between the faces by the learned potential PET-MAD, with every mass set to 25 u, under restraints that keep the channel whole, its back bonds free of anions, the anions apart and the film unpolarised. Then r²SCAN relaxed it for up to about eight steps at one k-point, with the channel's inner planes held, and lined up the two sides by the potentials at their atoms. The insulator's edges are medians over 6 cells of the glass alone, which PET-MAD quenched and r²SCAN relaxed. They are from PBE0 with 1/ε∞ of exact exchange, in one snapshot of PET-MAD's zero-point and 300 K vibrations. The channel's edges are HSE06's at r²SCAN's lattice, with the valence edge raised as spin–orbit coupling raises r²SCAN's. The code is our DFT code, but for the channel's lattice and spin–orbit shift and the glass's ε∞, which are VASP's.", "check_against_measurements": {"summary": "This method failed its check, against internal photoemission from one group on 12 channels and photoemission from seven groups on silicon. Between channels, a change in the insulator's conduction edge over the channel's valence edge was 0.68 eV off (root mean square), where 0.5 was allowed and predicting no change gives 0.70. A change of insulator was 0.69 eV off for electrons, against 0.64, and 0.87 for holes, against 0.92. Without silica, both were about twice as far off as predicting no change. Against internal photoemission, the conduction edges of insulators other than silica lay 0.5 eV too low on silicon, on average, and 0.5 eV too high on germanium. Barriers for holes were 0.7 eV too high on average, and Al₂O₃'s and HfO₂'s on silicon 0.9 to 2.3 eV too high. Nine of the alloy channels weren't compared, SiGe among them. The channel's gap, which the barrier for electrons subtracts, is unchecked, as are the density, the permittivity and the bonds.", "properties": {}}, "caveats": ["The potential feels no long-range field, and it sets where the ions near the interface end up, and so the interface's dipole. Melting eight pairs again in r²SCAN moved their mean barriers by up to 0.7 eV, and the standard errors leave that out.", "A stack has a gap if r²SCAN gives it over 0.3 eV at its one k-point. The others are averaged in, and the mean is unsound if they are the majority.", "By our own rule, a cell is partly crystallised if its cations' strongest Bragg peak is over half a perfect crystal's. Glassy ones have 0.15 to 0.4 of it, and some lie between.", "The hybrid's gaps of these glasses can miss those of real films by about 2 eV either way. Silica's is 9.9 eV against a measured 8.9 (Afanas'ev and Stesmans, 2000)."], "against_photoemission": "This very pair wasn't compared. In the check's SiO₂ on Si, the insulator's conduction edge over the channel's valence edge is 0.11 eV below the median of 3 series of measurements (whose values span 0.2 eV), and the barrier for holes is 1.13 eV above the median of 5 series of measurements (whose values span 0.5 eV). Nitrogen moves the valence edge, and this design may miss by another amount.", "this_stack": {"electron_barrier_ev": 3.869, "hole_barrier_ev": 2.613, "r2scan_gap_at_one_k_point_ev": 0.566}, "mean_of_all_stacks": {"electron_barrier_ev": 3.09, "hole_barrier_ev": 3.392, "percent_with_a_gap": 80.0}, "partly_crystallised": false, "strongest_bragg_peak_of_the_cations": 0.231, "mean_atom_of_the_channel_faces": {"bonds_to_insulator_anions": 1.875, "bonds_to_insulator_cations": 0.062, "bonds_along_the_face": 0.0, "share_with_under_four_bonds": 0.062}, "largest_force_left_ev_angstrom": 0.061, "quench_ps": 13.8, "structure_from_learned_potential": {"lattice_angstrom": [[10.99, 0.0, 0.0], [0.0, 10.99, 0.0], [0.0, 0.0, 32.31]], "sites_fractional": [["Si", 0.0178, 0.015, 0.425], ["Si", 0.2281, 0.2112, 0.427], ["Si", 0.0102, 0.5297, 0.4283], ["Si", 0.226, 0.7314, 0.4342], ["Si", 0.5056, 0.0068, 0.4267], ["Si", 0.7148, 0.2135, 0.4348], ["Si", 0.5345, 0.5366, 0.4292], ["Si", 0.737, 0.7317, 0.4152], ["Ge", 0.118, 0.37, 0.3894], ["Si", 0.3749, 0.1211, 0.3825], ["Ge", 0.129, 0.8704, 0.3848], ["Si", 0.3766, 0.6332, 0.3893], ["Ge", 0.6221, 0.3702, 0.3894], ["Si", 0.8717, 0.1293, 0.3872], ["Ge", 0.6164, 0.8759, 0.3804], ["Si", 0.8779, 0.6172, 0.3786], ["Si", 0.9964, 0.2512, 0.3424], ["Ge", 0.2506, 0.9979, 0.3399], ["Si", 0.0011, 0.7503, 0.3403], ["Ge", 0.2511, 0.499, 0.345], ["Si", 0.4977, 0.2513, 0.3419], ["Ge", 0.7525, 0.0023, 0.3409], ["Si", 0.4931, 0.7471, 0.3404], ["Ge", 0.7464, 0.4907, 0.3404], ["Si", 0.1236, 0.1264, 0.2976], ["Si", 0.3764, 0.3736, 0.2976], ["Si", 0.1236, 0.6264, 0.2976], ["Si", 0.3764, 0.8736, 0.2976], ["Si", 0.6236, 0.1264, 0.2976], ["Si", 0.8764, 0.3736, 0.2976], ["Si", 0.6236, 0.6264, 0.2976], ["Si", 0.8764, 0.8736, 0.2976], ["Si", 0.9986, 0.0014, 0.256], ["Si", 0.2514, 0.2486, 0.256], ["Si", 0.9986, 0.5014, 0.256], ["Si", 0.2514, 0.7486, 0.256], ["Si", 0.4986, 0.0014, 0.256], ["Si", 0.7514, 0.2486, 0.256], ["Si", 0.4986, 0.5014, 0.256], ["Si", 0.7514, 0.7486, 0.256], ["Ge", 0.1236, 0.3736, 0.2135], ["Si", 0.3764, 0.1264, 0.2135], ["Ge", 0.1236, 0.8736, 0.2135], ["Si", 0.3764, 0.6264, 0.2135], ["Ge", 0.6236, 0.3736, 0.2135], ["Si", 0.8764, 0.1264, 0.2135], ["Ge", 0.6236, 0.8736, 0.2135], ["Si", 0.8764, 0.6264, 0.2135], ["Si", 0.9986, 0.2486, 0.1701], ["Ge", 0.2514, 0.0014, 0.1701], ["Si", 0.9986, 0.7486, 0.1701], ["Ge", 0.2514, 0.5014, 0.1701], ["Si", 0.4986, 0.2486, 0.1701], ["Ge", 0.7514, 0.0014, 0.1701], ["Si", 0.4986, 0.7486, 0.1701], ["Ge", 0.7514, 0.5014, 0.1701], ["Si", 0.1236, 0.1264, 0.1276], ["Si", 0.3764, 0.3736, 0.1276], ["Si", 0.1236, 0.6264, 0.1276], ["Si", 0.3764, 0.8736, 0.1276], ["Si", 0.6236, 0.1264, 0.1276], ["Si", 0.8764, 0.3736, 0.1276], ["Si", 0.6236, 0.6264, 0.1276], ["Si", 0.8764, 0.8736, 0.1276], ["Si", 0.0092, 0.9921, 0.0844], ["Si", 0.2516, 0.2472, 0.0875], ["Si", 0.0075, 0.4961, 0.0878], ["Si", 0.2508, 0.7457, 0.0865], ["Si", 0.5054, 0.0007, 0.0877], ["Si", 0.7453, 0.2509, 0.0851], ["Si", 0.5065, 0.4996, 0.0841], ["Si", 0.767, 0.7365, 0.087], ["Ge", 0.1305, 0.3728, 0.0451], ["Si", 0.3868, 0.135, 0.0476], ["Ge", 0.1282, 0.8534, 0.0376], ["Si", 0.3936, 0.6428, 0.0455], ["Ge", 0.6138, 0.3626, 0.0362], ["Si", 0.8848, 0.1296, 0.0488], ["Ge", 0.6427, 0.8694, 0.051], ["Si", 0.8986, 0.6183, 0.0428], ["Si", 0.9847, 0.2644, 0.0051], ["Ge", 0.3063, 0.97, 0.0097], ["Si", 0.04, 0.6896, 0.9885], ["Ge", 0.2709, 0.5037, 0.0079], ["Si", 0.4502, 0.2654, 0.9917], ["Ge", 0.7666, 0.9969, 0.0075], ["Si", 0.5109, 0.7838, 0.003], ["Ge", 0.7821, 0.4763, 0.0039], ["N", 0.4575, 0.1698, 0.9481], ["O", 0.9841, 0.5248, 0.771], ["Si", 0.6964, 0.8859, 0.8919], ["Si", 0.8006, 0.1537, 0.7583], ["Si", 0.4296, 0.6, 0.6035], ["O", 0.6684, 0.8402, 0.5573], ["O", 0.2836, 0.6448, 0.6069], ["Si", 0.5493, 0.7459, 0.5617], ["O", 0.402, 0.2391, 0.8645], ["Si", 0.2089, 0.7762, 0.6077], ["Si", 0.4589, 0.575, 0.8971], ["O", 0.9582, 0.3524, 0.8257], ["O", 0.9415, 0.4889, 0.4724], ["O", 0.6442, 0.635, 0.4374], ["Si", 0.9434, 0.1651, 0.7013], ["O", 0.6342, 0.0908, 0.994], ["N", 0.7715, 0.6701, 0.7477], ["O", 0.375, 0.4805, 0.864], ["O", 0.2289, 0.1756, 0.7146], ["Si", 0.3846, 0.9047, 0.7733], ["O", 0.6494, 0.4706, 0.6654], ["Si", 0.8807, 0.8218, 0.8356], ["Si", 0.2544, 0.3164, 0.5106], ["O", 0.2997, 0.9923, 0.5318], ["O", 0.2231, 0.0273, 0.9678], ["O", 0.8894, 0.3632, 0.9871], ["Si", 0.1535, 0.2983, 0.7207], ["O", 0.2243, 0.235, 0.9169], ["Si", 0.7542, 0.964, 0.5495], ["O", 0.1552, 0.4622, 0.8272], ["N", 0.9556, 0.0579, 0.6623], ["N", 0.372, 0.3505, 0.7854], ["N", 0.5407, 0.686, 0.8001], ["O", 0.4724, 0.3534, 0.7045], ["O", 0.9775, 0.7371, 0.8602], ["O", 0.9975, 0.8069, 0.4996], ["O", 0.5542, 0.26, 0.6383], ["O", 0.7218, 0.0298, 0.7607], ["O", 0.3, 0.6348, 0.8079], ["N", 0.4512, 0.9162, 0.9807], ["O", 0.5004, 0.493, 0.4752], ["Si", 0.236, 0.0316, 0.7198], ["O", 0.8182, 0.8012, 0.4492], ["Si", 0.6811, 0.2426, 0.5298], ["O", 0.3342, 0.0263, 0.8969], ["O", 0.2922, 0.0967, 0.6093], ["N", 0.8772, 0.9651, 0.5852], ["Si", 0.3596, 0.885, 0.5025], ["O", 0.9893, 0.264, 0.8982], ["O", 0.5746, 0.3639, 0.8337], ["Si", 0.0182, 0.9157, 0.6763], ["O", 0.0936, 0.0393, 0.5716], ["O", 0.5954, 0.8746, 0.8565], ["Si", 0.24, 0.6709, 0.9318], ["N", 0.1091, 0.945, 0.719], ["O", 0.2873, 0.0093, 0.7662], ["O", 0.7812, 0.5673, 0.9594], ["Si", 0.4313, 0.3454, 0.8307], ["Si", 0.6239, 0.9774, 0.7278], ["N", 0.5091, 0.58, 0.5556], ["O", 0.0961, 0.0362, 0.9051], ["N", 0.7429, 0.4956, 0.7937], ["O", 0.245, 0.4105, 0.714], ["O", 0.516, 0.7229, 0.6111], ["Si", 0.6921, 0.648, 0.7929], ["O", 0.0334, 0.2799, 0.692], ["O", 0.724, 0.7604, 0.9159], ["O", 0.1257, 0.3735, 0.4981], ["Si", 0.494, 0.7855, 0.8392], ["O", 0.6685, 0.8546, 0.7042], ["N", 0.2455, 0.7836, 0.4852], ["Si", 0.7858, 0.7619, 0.7054], ["O", 0.5849, 0.6913, 0.9744], ["O", 0.6123, 0.1078, 0.4387], ["Si", 0.5277, 0.3909, 0.6601], ["Si", 0.0169, 0.6382, 0.894], ["N", 0.1273, 0.8013, 0.5635], ["Si", 0.7881, 0.5157, 0.6649], ["Si", 0.4849, 0.4556, 0.5235], ["Si", 0.9204, 0.371, 0.8733], ["O", 0.6355, 0.9854, 0.9235], ["O", 0.9523, 0.5064, 0.8911], ["N", 0.597, 0.5377, 0.9066], ["Si", 0.364, 0.9943, 0.6354], ["N", 0.1169, 0.6296, 0.4375], ["O", 0.5915, 0.0875, 0.6969], ["Si", 0.2483, 0.5568, 0.8459], ["O", 0.6812, 0.0987, 0.5467], ["Si", 0.9763, 0.9402, 0.75], ["Si", 0.8731, 0.0905, 0.6189], ["Si", 0.0873, 0.1792, 0.921], ["Si", 0.8766, 0.3572, 0.5876], ["O", 0.3594, 0.3798, 0.9832], ["Si", 0.5962, 0.1214, 0.6482], ["O", 0.2305, 0.2174, 0.5455], ["O", 0.4326, 0.7077, 0.8758], ["N", 0.9467, 0.0951, 0.7509], ["O", 0.5545, 0.3218, 0.5285], ["O", 0.9923, 0.7027, 0.9403], ["Si", 0.7155, 0.365, 0.8217], ["O", 0.102, 0.3093, 0.7671], ["N", 0.4368, 0.9348, 0.4629], ["O", 0.0981, 0.5977, 0.5245], ["O", 0.7678, 0.7318, 0.8257], ["O", 0.3584, 0.778, 0.749], ["O", 0.8548, 0.4524, 0.6256], ["O", 0.3688, 0.6007, 0.9373], ["N", 0.9123, 0.8506, 0.7099], ["Si", 0.5419, 0.0359, 0.9587], ["O", 0.3328, 0.9922, 0.6843], ["O", 0.755, 0.3259, 0.5622], ["Si", 0.3784, 0.4094, 0.7386], ["O", 0.5066, 0.0213, 0.6273], ["O", 0.7938, 0.666, 0.6659], ["Si", 0.9081, 0.8921, 0.4734], ["N", 0.0791, 0.85, 0.6337], ["O", 0.9662, 0.4237, 0.5551], ["O", 0.1234, 0.1121, 0.4425], ["N", 0.173, 0.6184, 0.8877], ["O", 0.8056, 0.2188, 0.7119], ["O", 0.2305, 0.8203, 0.9279], ["O", 0.3044, 0.2569, 0.4677], ["O", 0.3878, 0.8731, 0.8219], ["O", 0.8181, 0.9629, 0.5044], ["Si", 0.0534, 0.4158, 0.7955], ["O", 0.3428, 0.419, 0.5298], ["Si", 0.2199, 0.9664, 0.9221], ["Si", 0.2324, 0.0825, 0.5635], ["O", 0.9498, 0.8815, 0.7959], ["Si", 0.6694, 0.6349, 0.9362], ["O", 0.4393, 0.4797, 0.6325], ["O", 0.9219, 0.2248, 0.6041], ["O", 0.7433, 0.2479, 0.4832], ["O", 0.0439, 0.1841, 0.969], ["O", 0.776, 0.3533, 0.8684], ["Si", 0.0312, 0.9107, 0.5852], ["Si", 0.3557, 0.1727, 0.9056], ["N", 0.1741, 0.6144, 0.9773], ["O", 0.4432, 0.8097, 0.5358], ["O", 0.7542, 0.2467, 0.7934], ["O", 0.8227, 0.9223, 0.8681], ["Si", 0.8439, 0.5315, 0.7534], ["O", 0.7309, 0.1032, 0.6306], ["O", 0.4216, 0.5526, 0.7393], ["Si", 0.0287, 0.4735, 0.5133], ["Si", 0.4053, 0.6567, 0.7725], ["Si", 0.1217, 0.7403, 0.5152], ["O", 0.5145, 0.9498, 0.7583], ["O", 0.3215, 0.8655, 0.6175], ["O", 0.8505, 0.4698, 0.708]]}, "structure_after_r2scan": {"lattice_angstrom": [[10.99, 0.0, 0.0], [0.0, 10.99, 0.0], [0.0, 0.0, 32.31]], "sites_fractional": [["Si", 0.0129, 0.0202, 0.4257], ["Si", 0.2242, 0.2149, 0.4254], ["Si", 0.0037, 0.5317, 0.426], ["Si", 0.2208, 0.7345, 0.4327], ["Si", 0.4971, 0.0086, 0.4247], ["Si", 0.7067, 0.2142, 0.4334], ["Si", 0.53, 0.5409, 0.4281], ["Si", 0.73, 0.7363, 0.4134], ["Ge", 0.1153, 0.3712, 0.387], ["Si", 0.3695, 0.1256, 0.3805], ["Ge", 0.121, 0.8748, 0.3843], ["Si", 0.3732, 0.6348, 0.3883], ["Ge", 0.6175, 0.3729, 0.389], ["Si", 0.8669, 0.1308, 0.3872], ["Ge", 0.6093, 0.878, 0.3781], ["Si", 0.8718, 0.6219, 0.3771], ["Si", 0.9934, 0.2491, 0.3418], ["Ge", 0.2486, 0.9971, 0.3394], ["Si", 0.9998, 0.7503, 0.3397], ["Ge", 0.2507, 0.4999, 0.3442], ["Si", 0.4971, 0.2518, 0.3412], ["Ge", 0.7513, 0.0025, 0.3406], ["Si", 0.4903, 0.7453, 0.3392], ["Ge", 0.7445, 0.4903, 0.3399], ["Si", 0.1236, 0.1264, 0.2976], ["Si", 0.3764, 0.3736, 0.2976], ["Si", 0.1236, 0.6264, 0.2976], ["Si", 0.3764, 0.8736, 0.2976], ["Si", 0.6236, 0.1264, 0.2976], ["Si", 0.8764, 0.3736, 0.2976], ["Si", 0.6236, 0.6264, 0.2976], ["Si", 0.8764, 0.8736, 0.2976], ["Si", 0.9986, 0.0014, 0.256], ["Si", 0.2514, 0.2486, 0.256], ["Si", 0.9986, 0.5014, 0.256], ["Si", 0.2514, 0.7486, 0.256], ["Si", 0.4986, 0.0014, 0.256], ["Si", 0.7514, 0.2486, 0.256], ["Si", 0.4986, 0.5014, 0.256], ["Si", 0.7514, 0.7486, 0.256], ["Ge", 0.1236, 0.3736, 0.2135], ["Si", 0.3764, 0.1264, 0.2135], ["Ge", 0.1236, 0.8736, 0.2135], ["Si", 0.3764, 0.6264, 0.2135], ["Ge", 0.6236, 0.3736, 0.2135], ["Si", 0.8764, 0.1264, 0.2135], ["Ge", 0.6236, 0.8736, 0.2135], ["Si", 0.8764, 0.6264, 0.2135], ["Si", 0.9986, 0.2486, 0.1701], ["Ge", 0.2514, 0.0014, 0.1701], ["Si", 0.9986, 0.7486, 0.1701], ["Ge", 0.2514, 0.5014, 0.1701], ["Si", 0.4986, 0.2486, 0.1701], ["Ge", 0.7514, 0.0014, 0.1701], ["Si", 0.4986, 0.7486, 0.1701], ["Ge", 0.7514, 0.5014, 0.1701], ["Si", 0.1236, 0.1264, 0.1276], ["Si", 0.3764, 0.3736, 0.1276], ["Si", 0.1236, 0.6264, 0.1276], ["Si", 0.3764, 0.8736, 0.1276], ["Si", 0.6236, 0.1264, 0.1276], ["Si", 0.8764, 0.3736, 0.1276], ["Si", 0.6236, 0.6264, 0.1276], ["Si", 0.8764, 0.8736, 0.1276], ["Si", 0.0083, 0.9924, 0.0841], ["Si", 0.2485, 0.2501, 0.0871], ["Si", 0.0043, 0.4986, 0.0868], ["Si", 0.2475, 0.7469, 0.0856], ["Si", 0.5004, 0.0056, 0.0874], ["Si", 0.7392, 0.2554, 0.0845], ["Si", 0.5034, 0.5025, 0.0833], ["Si", 0.7653, 0.739, 0.0866], ["Ge", 0.1263, 0.3742, 0.0433], ["Si", 0.3793, 0.1367, 0.0457], ["Ge", 0.1233, 0.8543, 0.0358], ["Si", 0.3864, 0.6423, 0.0435], ["Ge", 0.6081, 0.3682, 0.0337], ["Si", 0.8882, 0.1374, 0.0491], ["Ge", 0.6286, 0.8614, 0.0503], ["Si", 0.8935, 0.6209, 0.0411], ["Si", 0.9778, 0.2718, 0.0024], ["Ge", 0.2959, 0.9748, 0.0079], ["Si", 0.0332, 0.6908, 0.9868], ["Ge", 0.2634, 0.5061, 0.0052], ["Si", 0.4417, 0.269, 0.9902], ["Ge", 0.7343, 0.0235, 0.0194], ["Si", 0.4984, 0.7843, 0.9996], ["Ge", 0.7752, 0.4827, 0.0018], ["N", 0.4468, 0.1742, 0.9458], ["O", 0.9639, 0.5287, 0.7669], ["Si", 0.6872, 0.8918, 0.891], ["Si", 0.7862, 0.164, 0.7555], ["Si", 0.411, 0.6093, 0.6013], ["O", 0.6538, 0.8462, 0.5546], ["O", 0.265, 0.6545, 0.604], ["Si", 0.533, 0.7536, 0.5598], ["O", 0.3836, 0.2489, 0.8622], ["Si", 0.19, 0.7855, 0.6053], ["Si", 0.446, 0.5877, 0.8923], ["O", 0.9465, 0.3569, 0.8228], ["O", 0.9337, 0.4971, 0.4698], ["O", 0.6396, 0.6395, 0.4363], ["Si", 0.9297, 0.1752, 0.6991], ["O", 0.6213, 0.1037, 0.992], ["N", 0.7519, 0.6781, 0.7447], ["O", 0.3616, 0.4913, 0.8598], ["O", 0.2136, 0.1844, 0.7093], ["Si", 0.3708, 0.9188, 0.7707], ["O", 0.6324, 0.4824, 0.6575], ["Si", 0.8675, 0.8293, 0.8336], ["Si", 0.2439, 0.3234, 0.5079], ["O", 0.283, 0.9986, 0.5281], ["O", 0.2126, 0.0323, 0.966], ["O", 0.8815, 0.3685, 0.9845], ["Si", 0.1406, 0.3082, 0.7169], ["O", 0.211, 0.2401, 0.9154], ["Si", 0.7401, 0.9704, 0.5481], ["O", 0.1387, 0.476, 0.8228], ["N", 0.9399, 0.0671, 0.6601], ["N", 0.3574, 0.3634, 0.7826], ["N", 0.5242, 0.6996, 0.7976], ["O", 0.4626, 0.3685, 0.7023], ["O", 0.9629, 0.743, 0.8581], ["O", 0.9817, 0.7936, 0.4933], ["O", 0.5327, 0.2696, 0.6349], ["O", 0.7076, 0.0401, 0.7571], ["O", 0.2827, 0.648, 0.8045], ["N", 0.4425, 0.9202, 0.9789], ["O", 0.4909, 0.4992, 0.4736], ["Si", 0.2208, 0.0409, 0.7165], ["O", 0.8071, 0.8229, 0.4432], ["Si", 0.6673, 0.2499, 0.528], ["O", 0.3215, 0.0328, 0.8949], ["O", 0.274, 0.1054, 0.6059], ["N", 0.8603, 0.9743, 0.5842], ["Si", 0.3438, 0.8908, 0.4999], ["O", 0.9763, 0.2688, 0.8954], ["O", 0.5594, 0.3664, 0.8319], ["Si", 0.0021, 0.9245, 0.6746], ["O", 0.0764, 0.0457, 0.567], ["O", 0.5808, 0.8791, 0.8576], ["Si", 0.23, 0.6759, 0.9291], ["N", 0.0934, 0.9548, 0.7167], ["O", 0.2746, 0.0238, 0.7627], ["O", 0.7657, 0.5644, 0.9555], ["Si", 0.4157, 0.3542, 0.828], ["Si", 0.6092, 0.9882, 0.7244], ["N", 0.4929, 0.5889, 0.5537], ["O", 0.0837, 0.0403, 0.9031], ["N", 0.7239, 0.5047, 0.7913], ["O", 0.2333, 0.4193, 0.71], ["O", 0.4967, 0.7328, 0.6089], ["Si", 0.6754, 0.6582, 0.7907], ["O", 0.0185, 0.2906, 0.689], ["O", 0.7211, 0.7686, 0.9155], ["O", 0.1147, 0.3777, 0.4941], ["Si", 0.4779, 0.7978, 0.8372], ["O", 0.6541, 0.8663, 0.7003], ["N", 0.2308, 0.7871, 0.4834], ["Si", 0.7697, 0.7715, 0.7031], ["O", 0.574, 0.6941, 0.9709], ["O", 0.6056, 0.1066, 0.4367], ["Si", 0.5103, 0.4017, 0.6567], ["Si", 0.0046, 0.6441, 0.8919], ["N", 0.1041, 0.8072, 0.5612], ["Si", 0.7709, 0.5266, 0.6613], ["Si", 0.4723, 0.4632, 0.5221], ["Si", 0.9081, 0.3765, 0.8703], ["O", 0.6299, 0.9903, 0.9238], ["O", 0.9408, 0.5119, 0.888], ["N", 0.5876, 0.5583, 0.8981], ["Si", 0.3466, 0.0026, 0.6318], ["N", 0.1157, 0.6286, 0.4283], ["O", 0.5739, 0.0979, 0.6935], ["Si", 0.2334, 0.5674, 0.8423], ["O", 0.6675, 0.1048, 0.5433], ["Si", 0.9616, 0.9498, 0.7481], ["Si", 0.8555, 0.1006, 0.6175], ["Si", 0.074, 0.1837, 0.9184], ["Si", 0.8626, 0.3662, 0.5854], ["O", 0.352, 0.3832, 0.9802], ["Si", 0.5773, 0.1319, 0.645], ["O", 0.2165, 0.2227, 0.5416], ["O", 0.4084, 0.7193, 0.8721], ["N", 0.9318, 0.1049, 0.7485], ["O", 0.5402, 0.3279, 0.5263], ["O", 0.9821, 0.7062, 0.9389], ["Si", 0.6996, 0.3737, 0.8195], ["O", 0.0904, 0.319, 0.7635], ["N", 0.4166, 0.9373, 0.4583], ["O", 0.0938, 0.5994, 0.5207], ["O", 0.7535, 0.742, 0.8228], ["O", 0.3419, 0.7923, 0.7467], ["O", 0.8425, 0.4653, 0.6222], ["O", 0.3594, 0.6058, 0.9338], ["N", 0.8975, 0.8585, 0.7081], ["Si", 0.5302, 0.0406, 0.9568], ["O", 0.3142, 0.9968, 0.6804], ["O", 0.7415, 0.3357, 0.5594], ["Si", 0.365, 0.4222, 0.7359], ["O", 0.4891, 0.0309, 0.6236], ["O", 0.7789, 0.6764, 0.6631], ["Si", 0.9003, 0.897, 0.4722], ["N", 0.0638, 0.8604, 0.6315], ["O", 0.9543, 0.4282, 0.5522], ["O", 0.1213, 0.1157, 0.4411], ["N", 0.1605, 0.6258, 0.8851], ["O", 0.7915, 0.2284, 0.709], ["O", 0.2189, 0.8258, 0.9264], ["O", 0.2994, 0.2658, 0.4652], ["O", 0.3766, 0.8905, 0.8195], ["O", 0.8117, 0.9646, 0.5042], ["Si", 0.0376, 0.4237, 0.792], ["O", 0.3296, 0.4272, 0.5271], ["Si", 0.208, 0.972, 0.9204], ["Si", 0.2159, 0.0888, 0.5602], ["O", 0.9364, 0.8904, 0.794], ["Si", 0.6598, 0.6412, 0.9323], ["O", 0.4176, 0.4884, 0.6298], ["O", 0.9062, 0.2339, 0.602], ["O", 0.7309, 0.2543, 0.4814], ["O", 0.0292, 0.1864, 0.9663], ["O", 0.7635, 0.3607, 0.8655], ["Si", 0.0132, 0.9204, 0.5836], ["Si", 0.343, 0.1795, 0.9035], ["N", 0.166, 0.6163, 0.9745], ["O", 0.4313, 0.8182, 0.5321], ["O", 0.7396, 0.2574, 0.7903], ["O", 0.8101, 0.9307, 0.8657], ["Si", 0.8229, 0.5387, 0.7504], ["O", 0.7124, 0.116, 0.6272], ["O", 0.4036, 0.5668, 0.7361], ["Si", 0.0194, 0.4771, 0.5111], ["Si", 0.389, 0.6702, 0.7698], ["Si", 0.1075, 0.7442, 0.5138], ["O", 0.5005, 0.9605, 0.755], ["O", 0.3036, 0.8764, 0.6115], ["O", 0.8262, 0.4771, 0.7049]]}, "definitions": "The barrier for holes is the channel's valence edge less the insulator's, and that for electrons is the insulator's conduction edge less the channel's. By our own rule, the glass's valence edge passes over one filled level for every 20 anions, which in oxides usually puts it 0.2 to 0.7 eV under the highest, and with nitrogen can put it further. Its conduction edge passes over up to as many empty levels that are spread over fewer than ten atoms.", "run_times": ["r²SCAN and HSE06 on the channel's crystal in our DFT code (8 atoms): 120 s on 16 vCPUs (Intel Xeon).", "melt, quench and vibrations of the glass with PET-MAD, 6 runs (121 atoms): 1,526 to 1,768 s each on 4 vCPUs (Intel Xeon).", "r²SCAN relaxation of the glass in our DFT code, 6 runs (121 atoms): 119 to 493 s each on 16 vCPUs (AMD EPYC, Intel Xeon).", "levels of the glass in our DFT code, once with HSE06 and twice with dielectric-dependent PBE0, 6 runs (121 atoms): 172 to 542 s each on 16 vCPUs (AMD EPYC, Intel Xeon).", "melt and quench of the insulator on the channel with PET-MAD, 10 runs (238 atoms): 683 to 1,544 s each on 16 vCPUs (AMD EPYC, Intel Xeon).", "r²SCAN relaxation of the stack in our DFT code, 10 runs (238 atoms): 141 to 377 s each on 16 vCPUs (AMD EPYC, Intel Xeon)."]}